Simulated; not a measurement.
{"formula": "UGa3", "space_group": "Pm-3m", "property": "plasma frequency and Fermi velocity", "method": {"name": "r²SCAN", "program": "The DFT code and BoltzTraP2 26.3.1", "known_error": "In our tests on 28 metals, its plasma frequencies missed the measured ones by 13% in the median and were mostly too high, most of all in the magnets Fe and FeSn, at 1.7 and 2.6 times the measured."}, "notes": ["BoltzTraP2 interpolated the bands from 752 irreducible k-points. The sums over the Fermi surface are at 300 K, without spin–orbit coupling. The plasma frequency is Drude's, unscreened. All electrons are taken to have one mean free path λ, which isn't calculated. Correlations that make electrons heavier are left out.", "In reality an actinide's 5f bands are much changed by spin–orbit coupling and by correlation, which are left out, so these figures are only a rough guide wherever those bands reach the Fermi level.", "These are the figures of the magnetic order that is given, and can change much with that order.", "The remaining notes are on the crystal's structure and ground state.", "A partly filled 5f shell has several states in r²SCAN, and a calculation can end in one that is up to 0.1 eV per atom above the lowest, with another gap and another ranking of the magnetic orders. In our tests, r²SCAN's volumes for metals with moments on uranium ran from 4% too small to 7% too large.", "DFT can miss strong correlation in the 5f bands of uranium, so the real states at the Fermi level may be quite different.", "r²SCAN can give a metal moments that are too large, or that the real one lacks, and can choose the wrong order."], "caution": "The crystal's structure or ground state is in some doubt; see the notes after the results.", "structure": {"cell": {"a": 4.256}, "sites": [["U", "1a", 0, 0, 0], ["Ga", "3c", 0, 0.5, 0.5]], "relaxed_in": "r²SCAN", "starting_structure": "a measured one from the Crystallography Open Database"}, "values": {"plasma_frequency_eV": 5.16, "rms_fermi_velocity_1e5_m_per_s": 6.8, "resistivity_times_mean_free_path_1e-16_ohm_m2": 13.5}, "ground_state": {"method": "r²SCAN", "program": "dft", "energy_above_hull_meV_per_atom": 0, "magnetic_order": "antiferromagnetic"}, "notes_on_the_results": {"notes": ["On their own k-mesh, these sums have 0.42 states per eV and atom at the Fermi level.", "The remaining notes are on the crystal's structure and ground state.", "Learned potentials relaxed some other structures of this formula and put them higher, and DFT didn't calculate them, so one may still be lower.", "The ground state's moments on uranium are the spins alone, without the orbital moments that spin–orbit coupling brings. The real moments on uranium, and their order, may be quite different, and in many such metals they vanish."]}, "run_times": {"this_property": ["r²SCAN single point with band energies, 2 runs (8 atoms, 8×8×8 k-mesh, spin-polarised): 30 s (bands at 29 k-points) and 30 s (bands at 56 k-points) on 4 vCPUs (AMD EPYC).", "r²SCAN single point with band energies, 7 runs (8 atoms, 8×8×8 k-mesh, spin-polarised): from 15 s (bands at 120 k-points) to 40 s (bands at 752 k-points) on 16 vCPUs (AMD EPYC), summing to 3.1 min.", "BoltzTraP2, band interpolation and Boltzmann transport, 5 runs (8 atoms, 10 bands): from 12 s (29 irreducible k-points) to 21 s (752 irreducible k-points) on 4 vCPUs (AMD EPYC), summing to 82 s.", "Together these used 59 vCPU-minutes."]}}